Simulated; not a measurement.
{"formula": "Ga2AlVO6", "space_group": "C2/c", "property": "Bader charges", "method": {"name": "r²SCAN+U (U = 1 eV on V), with Bader's analysis of the density", "program": "our DFT code", "known_error": "In our tests on over 100 crystals, our DFT code's and VASP's mean charges of an element differed by 0.01 e in the median, and by about 0.3 e at most, in perchlorates, where our DFT code's match a calculation with all the electrons."}, "notes": ["A Bader charge is not an oxidation state: in a salt it's usually smaller, and in an alloy it also counts how the atoms share the space.", "Our own script averages the atoms' charges, and gives any maximum of the density on a bond between two like atoms of a non-metal or metalloid to those atoms.", "The remaining notes are on the crystal's structure and ground state.", "In our tests on oxides, the gap in r²SCAN with a U missed measured ones by 0.5 eV on average, and was about as often too wide as too narrow.", "r²SCAN+U can choose the wrong magnetic order, or give one to a crystal that really has none."], "structure": {"cell": {"a": 9.393, "b": 8.611, "c": 5.131, "beta": 97.61}, "sites": [["Ga", "8f", 0.1886, 0.0963, 0.2981], ["Al", "4e", 0, 0.7685, 0.25], ["V", "4e", 0, 0.4091, 0.25], ["O", "8f", 0.1057, 0.2517, 0.089], ["O", "8f", 0.1121, 0.4044, 0.6277], ["O", "8f", 0.129, 0.0879, 0.6292]], "relaxed_in": "r²SCAN+U (U = 1 eV on V)", "starting_structure": "a calculated one from the Alexandria database"}, "values": {"mean_charges_e": {"Ga": 1.95, "Al": 2.6, "V": 1.95, "O": -1.41}, "mean_basin_volumes_Å3": {"Ga": 8.4, "Al": 3.2, "V": 7.9, "O": 12.5}}, "ground_state": {"method": "r²SCAN+U", "program": "our DFT code", "energy_above_hull_meV_per_atom": 0, "magnetic_order": "antiferromagnetic"}, "run_times": {"this_property": ["Our DFT code, r²SCAN+U single point with Bader charges (20 atoms, 196 k-points, spin-polarised): 54 s on 16 vCPUs (AMD EPYC)."]}}